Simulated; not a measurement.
{"material": "Fm-3m MgO(100) on Pm-3m FeCo(110)", "what": "A dielectric film's permittivity, and the inverse capacitance of its ideal interface, calculated in r²SCAN+rVV10", "check_against_measurements": "The interface capacitance from this method failed its check against measurements, so it is only an ideal, abrupt interface's and shouldn't be taken for a real device's. On six measured capacitors it did worse than guessing, being about 60 m²/F too low for two of amorphous Al₂O₃, for which sapphire stood in, and from 7 too low to 9 too high for the others. The permittivities were far better than guessing, but also missed the bars that were set beforehand: the static one through a few crystals with soft modes, and the electronic one narrowly.", "cell": {"method": "Both lattices are from r²SCAN+rVV10 in VASP, and the electrode is strained to fit the film. This is the pair's smallest fit, whose faces needn't be those that would grow. The learned potential PET-MAD, with D3's dispersion, relaxed 32 placings and chose the endings and how the two lie. The potential has no spin, so it held the electrode rigid, with stand-ins for any Fe or Co. r²SCAN+rVV10 in our DFT code then relaxed the stack to 0.01 eV/Å, within any symmetry that it nearly had, and with the electrode's last 3 Å held where that potential left it. In DFT the electrode started as a ferromagnet. It wasn't searched for unstable modes, and nothing tests whether the two would react.", "film": {"bulk_lattice_lengths_A": [4.185, 4.185, 4.185], "atoms": 88, "thickness_between_outer_atoms_A": 21.2, "plane_at_the_interface_before_relaxing": "4 Mg and 4 O"}, "electrode": {"bulk_lattice_lengths_A": [2.828, 2.828, 2.828], "atoms": 30, "thickness_between_outer_atoms_A": 8.1, "plane_at_the_interface_before_relaxing": "3 Fe and 3 Co", "strain_in_the_plane": "+4.6% and −1.4%"}, "shortest_distance_across": "2.25 Å, from the electrode's Fe to the film's O"}, "definitions": "The permittivity is along the film's normal. For a film of thickness t, 1/C per area is t/(ε ε₀) plus this one interface's inverse capacitance, and a capacitor's other interface adds its own. t counts from where the film would begin if all its atoms had the density of its middle, and each Å by which that plane is moved into the film adds 11.29/ε m²/F. A negative value only means that the film acts thinner than t. The added oxide thickness is the same quantity in Å of SiO₂. The electrode's imperfect screening is included. A small part of that, the Fermi level's rise within its bands, was worked out from its levels outside the program. Here t counts from 1.28 Å above the electrode's highest atom. Our DFT code's own output counts t from the input's dielectric_boundary, midway between the two sides, and lacks that small part, so it prints another value.", "with_relaxed_ions": {"method": "r²SCAN+rVV10, on 9×2 k-points with 0.15 eV of Gaussian smearing. A charged sheet over the film draws in 3×10¹² electrons per cm², and the values come from a straight line through the potential's change in the film. The ions relax in its field, at 0 K, with the film free along its normal and in shear but clamped in its plane. Constant forces cancel those that the first relaxation left.", "program": "Our DFT code (PAW, 500 eV)", "known_error": "The permittivity was a median of 4% from measurements at room temperature, on 39 crystals, but four of the five measured above 30 came out 18 to 110% too high. The inverse capacitance failed its check, and in trials on about 40 stacks a thicker film, a tighter relaxation or an electrode's finer k-mesh moved it by up to 0.8 m²/F, but for one that then fell into another structure.", "moment_of_the_cell_bohr_magnetons": 70.6, "errors_from_the_lines_bend_and_any_leak_alone": {"permittivity": 0.03, "inverse_capacitance_m2_per_F": 0.05}, "static_permittivity": 9.81, "inverse_interface_capacitance_m2_per_F": -1.7, "added_oxide_thickness_A": -0.6}, "with_frozen_ions": {"method": "r²SCAN+rVV10, on 9×2 k-points with 0.15 eV of Gaussian smearing. A charged sheet over the film draws in 3×10¹² electrons per cm², and the values come from a straight line through the potential's change in the film. The ions are frozen.", "program": "Our DFT code (PAW, 500 eV)", "known_error": "The permittivity was 5% too high on average, against 36 measured crystals. This inverse capacitance wasn't compared with measurements. A k-mesh twice as fine moved it by up to 0.3 m²/F on ten electrodes. VASP repeated it within 0.5 on five of the six stacks that had a value in both codes.", "moment_of_the_cell_bohr_magnetons": 70.6, "errors_from_the_lines_bend_and_any_leak_alone": {"permittivity": 0.003, "inverse_capacitance_m2_per_F": 0.04}, "electronic_permittivity": 3.02, "inverse_interface_capacitance_m2_per_F": -1.1, "added_oxide_thickness_A": -0.4}, "bulk_crystal": {"method": "The dielectric response of the film's bulk crystal in r²SCAN+rVV10, along the film's normal, at 0 K and in a fixed cell", "program": "our DFT code", "known_error": "Against measurements, the electronic value was 5% too high on average (41 crystals). The static one was a median of 5% off (43), but up to 60% too high where a mode is soft, and over three times too high in rutile.", "pressure_at_this_lattice_GPa": 1.3, "static_permittivity": 9.38, "electronic_permittivity": 3.01}, "structure": {"about": "As relaxed above. The first 88 atoms are the film's.", "cell_in_the_plane_A": [[2.959, 0.0], [0.0, 11.836]], "symbols": "Mg O Mg O Mg O Mg O Mg O Mg O Mg O Mg O Mg O Mg O Mg O Mg O Mg O Mg O Mg O Mg O Mg O Mg O Mg O Mg O Mg O Mg O Mg O Mg O Mg O Mg O Mg O Mg O Mg O Mg O Mg O Mg O Mg O Mg O Mg O Mg O Mg O Mg O Mg O Mg O Mg O Mg O Mg O Mg O Fe Co Fe Co Fe Co Fe Co Fe Co Fe Co Fe Co Fe Co Fe Co Fe Co Fe Co Fe Co Fe Co Fe Co Fe Co", "positions_A": "2.96 11.85 37.41; 1.48 1.49 37.45; 1.48 1.49 35.33; 2.96 11.85 35.32; 2.96 11.85 33.22; 1.48 1.49 33.23; 1.48 1.49 31.12; 0.00 0.01 31.12; 2.96 2.97 29.02; 1.48 1.49 29.02; 1.48 1.49 26.92; 0.00 2.97 26.92; 0.00 0.01 24.82; 1.48 1.49 24.82; 1.48 1.49 22.73; 2.96 0.01 22.73; 0.00 0.01 20.65; 1.48 1.50 20.64; 1.48 1.48 18.56; 0.00 0.01 18.59; 0.00 11.85 16.48; 1.48 1.45 16.50; 2.96 2.97 37.41; 1.48 4.45 37.45; 1.48 4.45 35.33; 2.96 2.97 35.32; 2.96 2.97 33.22; 1.48 4.45 33.23; 1.48 4.45 31.12; 0.00 2.97 31.12; 2.96 5.93 29.02; 1.48 4.45 29.02; 1.48 4.45 26.92; 2.96 5.93 26.92; 0.00 2.97 24.82; 1.48 4.45 24.82; 1.48 4.45 22.72; 2.96 2.98 22.72; 0.00 2.98 20.62; 1.48 4.46 20.60; 1.48 4.45 18.48; 0.00 2.98 18.52; 0.00 2.90 16.42; 1.48 4.40 16.32; 2.96 5.93 37.41; 1.48 7.41 37.45; 1.48 7.41 35.33; 2.96 5.93 35.32; 2.96 5.93 33.22; 1.48 7.41 33.23; 1.48 7.41 31.12; 2.96 5.93 31.12; 2.96 8.89 29.02; 1.48 7.41 29.02; 1.48 7.41 26.92; 0.00 8.88 26.92; 2.96 5.93 24.82; 1.48 7.40 24.82; 1.48 7.40 22.72; 2.96 5.93 22.72; 0.00 5.93 20.60; 1.48 7.39 20.60; 1.48 7.41 18.48; 0.00 5.93 18.44; 0.00 5.93 16.29; 1.48 7.46 16.32; 2.96 8.89 37.41; 1.48 10.37 37.45; 1.48 10.37 35.33; 2.96 8.89 35.32; 2.96 8.89 33.22; 1.48 10.37 33.23; 1.48 10.37 31.12; 0.00 8.89 31.12; 2.96 11.85 29.02; 1.48 10.37 29.02; 1.48 10.36 26.92; 0.00 11.85 26.92; 0.00 8.88 24.82; 1.48 10.36 24.82; 1.48 10.36 22.73; 2.96 8.88 22.72; 0.00 8.88 20.62; 1.48 10.35 20.64; 1.48 10.37 18.56; 0.00 8.87 18.52; 0.00 8.95 16.42; 1.48 10.40 16.50; 1.48 7.90 6.00; 0.00 5.93 6.00; 1.48 5.93 7.96; 0.00 7.90 7.96; 1.48 7.91 9.95; 0.00 5.93 9.90; 1.48 5.93 11.84; 0.00 7.91 11.90; 1.48 7.79 14.10; 0.00 5.93 13.61; 1.48 3.95 6.00; 0.00 1.98 6.00; 1.48 1.98 7.96; 0.00 3.95 7.96; 1.48 3.95 9.95; 0.00 1.98 9.93; 1.48 2.01 11.93; 0.00 3.95 11.90; 1.48 4.07 14.10; 0.00 2.03 13.75; 1.48 0.01 6.00; 0.00 9.87 6.00; 1.48 9.87 7.96; 0.00 0.01 7.96; 1.48 0.01 9.94; 0.00 9.88 9.93; 1.48 9.85 11.93; 0.00 0.01 11.90; 1.48 0.01 13.85; 0.00 9.82 13.75"}, "run_times": ["structure search with the learned potential PET-MAD and D3 (118 atoms): 108 s on 16 vCPUs (AMD EPYC).", "r²SCAN+rVV10 relaxation of the stack in our DFT code (118 atoms): 352 s on 16 vCPUs (AMD EPYC).", "r²SCAN+rVV10 gating of the stack with frozen ions in our DFT code (118 atoms): 965 s on 16 vCPUs (AMD EPYC).", "r²SCAN+rVV10 gating of the stack with relaxed ions in our DFT code (118 atoms): 1,535 s on 32 vCPUs (AMD EPYC).", "r²SCAN+rVV10 dielectric response of the bulk crystal in our DFT code (2 atoms): 12 s on 16 vCPUs (AMD EPYC)."]}